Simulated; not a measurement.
{"formula": "Nb5Mo4Mn", "space_group": "P4/mmm", "property": "magnetic moments under pressure", "method": {"name": "r²SCAN, from cells of slightly less and more volume with the shape and atoms relaxed, at 0 K", "program": "dft", "known_error": "In our tests of r²SCAN on three strongly magnetic metals, the net moment's fall with pressure was within 12% of the measured one in two of them, but three times too small in YFe₂, and in 29 crystals whose d ln m/d ln V was 1 or more, another meta-GGA found no magnetic order in half, and typically differed by a factor of two in the rest."}, "notes": ["The remaining notes are on the crystal's structure and ground state.", "r²SCAN can give a metal moments that are too large, or that the real one lacks, and can choose the wrong order."], "values": {"log_moment_slope_with_log_volume": 3.28, "hydrostatic_bulk_modulus_GPa": 190}, "structure": {"cell": {"a": 3.212, "c": 15.95}, "sites": [["Nb", "1a", 0, 0, 0], ["Nb", "2g", 0, 0, 0.202], ["Nb", "2g", 0, 0, 0.4016], ["Mo", "2h", 0.5, 0.5, 0.1008], ["Mo", "2h", 0.5, 0.5, 0.3036], ["Mn", "1d", 0.5, 0.5, 0.5]], "relaxed_in": "r²SCAN", "starting_structure": "a calculated one from the Alexandria database"}, "ground_state": {"method": "r²SCAN", "program": "dft", "energy_above_hull_meV_per_atom": 32, "magnetic_order": "antiferromagnetic"}, "notes_on_the_results": {"notes": ["With 2% less and more volume (steps of 0.02 in ln V), and the shape and atoms relaxed, in the same magnetic order, the pressure changes by +3.98 and −3.62 GPa, which is a bulk modulus of 190 GPa. Each 1% of volume changes a by 0.33% and c by 0.35%.", "The integral of the spin density's size, which is 0.47 μB per atom, changes by −6.84% when squeezed and by +6.27% when stretched, so d ln m/d ln V is 3.28."]}, "run_times": {"this_property": ["r²SCAN relaxation in a fixed cell, 5 runs (20 atoms, 256 k-points, spin-polarised): from 43 s (1 step) to 1.9 min (3 steps) on 16 vCPUs (AMD EPYC), summing to 6.9 min."]}}